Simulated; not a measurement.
{"formula": "Cs2CeAsS3Cl2", "space_group": "Pnma", "property": "effective masses", "method": {"name": "r²SCAN+rVV10 without spin–orbit coupling or phonons, as the bare bands' conductivity masses, averaged over each edge's carriers at 300 K", "program": "The DFT code and BoltzTraP2 26.3.1"}, "notes": ["A carrier's mass is the harmonic mean over directions.", "The distance to the next band is the least at one k-point, among the states within 0.1 eV of the edge.", "A density-of-states mass is that of one band with both spins which would hold as many carriers.", "The moments are held in their order, which a real crystal may have lost at 300 K. Another order, even of nearly the same energy, can halve or double a heavy mass.", "Values are capped at 50 mₑ. A heavier mass is only rough, and the interpolation's noise can make it far too light.", "Coordinates of k are in the reciprocal axes of the conventional cell.", "The remaining notes are on the crystal's structure and ground state.", "r²SCAN leaves the 4f electron of trivalent Ce at the Fermi level, which can make an insulator a metal. A partly filled 4f shell has several states in r²SCAN, and a calculation can end in one that is up to 0.1 eV per atom above the lowest.", "r²SCAN+rVV10 can choose the wrong magnetic order, or give one to a crystal that really has none."], "caution": "Some of these results are doubtful; see the notes after them.", "structure": {"cell": {"a": 17.655, "b": 6.579, "c": 9.362}, "sites": [["Cs", "4c", 0.0712, 0.25, 0.0415], ["Cs", "4c", 0.2797, 0.25, 0.3388], ["Ce", "4c", 0.4401, 0.25, 0.934], ["As", "4c", 0.1368, 0.25, 0.6282], ["S", "4c", 0.0914, 0.25, 0.4044], ["S", "8d", 0.062, 0.5049, 0.7007], ["Cl", "4c", 0.2787, 0.25, 0.9707], ["Cl", "4c", 0.3918, 0.25, 0.6411]], "relaxed_in": "r²SCAN+rVV10", "starting_structure": "a calculated one from the Materials Project"}, "values": {"electron_mass_mₑ": 29, "electron_masses_by_direction_mₑ": {"along b": 9.9, "along c": "over 50", "along a": "over 50"}, "electron_density_of_states_mass_mₑ": 11, "effective_density_of_conduction_states_at_300_K_per_cm3": 8.9e+20, "conduction_bottom_at": "zone-boundary point k = (0, 0, 0.5)", "distance_to_the_next_conduction_band_of_its_spin_eV": 0.0, "distance_to_the_conduction_bottom_of_the_other_spin_eV": 0.51, "hole_mass_mₑ": "over 50", "hole_masses_by_direction_mₑ": {"along b": 29, "along c": "over 50", "along a": "over 50"}, "hole_density_of_states_mass_mₑ": 13, "effective_density_of_valence_states_at_300_K_per_cm3": 1.2e+21, "valence_top_at": "Γ", "distance_to_the_next_valence_band_of_its_spin_eV": 0.0, "distance_to_the_valence_top_of_the_other_spin_eV": 1.05}, "ground_state": {"method": "r²SCAN+rVV10", "program": "dft", "energy_above_hull_meV_per_atom": 9, "magnetic_order": "ferromagnetic", "kind_of_order_is_decided_in_this_method": false}, "notes_on_the_results": {"notes": ["The conduction band comes within 0.02 eV of its bottom at Γ too.", "Electrons, whose edge lies at the zone-boundary point k = (0, 0, 0.5): 9.95 mₑ along b, 560 along c and 2000 along a, with a harmonic mean of 29.2. Their band comes within 0.02 eV of that edge at Γ, where the gap counts as direct. Their density-of-states mass, that of one band with both spins which would hold as many carriers as all their valleys do, is 10.8 mₑ. Two bands of one spin meet at the edge, to within 5 meV. The other spin's edge lies about 0.51 eV higher.", "Holes, whose edge lies at Γ: 29.3 mₑ along b, 230 along c and 3400 along a, with a harmonic mean of 78. Their density-of-states mass, that of one band with both spins which would hold as many carriers as all their valleys do, is 13.2 mₑ. Two bands of one spin meet at the edge, to within 5 meV. The other spin's edge lies about 1.05 eV lower.", "HSE06 puts the conduction bottom at zone-boundary point k = (0.5, 0, 0.5), so the electrons' masses may differ from these.", "HSE06 puts the valence top at zone-boundary point k = (0.5, 0, 0.5), so the holes' masses may differ from these.", "The gap of these bands, 0.92 eV, is well under HSE06's, 3.02, so their edges may be other states than the real ones, or have other shapes.", "The conduction band may be cerium's 4f, which r²SCAN misplaces.", "The remaining notes are on the crystal's structure and ground state.", "The magnetic order is undecided, since the runs disagree on how the lowest states rank.", "The magnetic order is in doubt, since the runs that ranked the orders may have filled the orbitals differently.", "Beside the open 4f shell of trivalent Ce, the gap in r²SCAN+rVV10 usually opens at the 4f levels, and one of this size was typically a third of HSE06's in our tests."], "on_the_method": {"known_error": "We have no test on magnets or on bands as narrow as its electrons' and holes', whose masses depend strongly on the functional, and whose real carriers often hop as small polarons."}}, "run_times": {"this_property": ["r²SCAN+rVV10 single point with band energies, 7 runs (36 atoms, 40 k-points, spin-polarised): from 15 min (bands at 2 k-points) to 30 min (bands at 320 k-points) on 16 vCPUs (AMD EPYC), summing to 2.5 h.", "BoltzTraP2, band interpolation and Boltzmann transport (36 atoms, 16 bands, 56 irreducible k-points): 4 s on 4 vCPUs (AMD EPYC).", "Together these used 40 vCPU-hours."]}}